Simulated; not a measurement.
{"formula": "TlLuSe2", "space_group": "R-3m", "property": "band gap", "method": {"name": "HSE06, without phonons or spin–orbit coupling, but for the values that name the coupling", "program": "dft", "known_error": "In our tests on 56 compounds of Tl, Pb or Bi, HSE06 without spin–orbit coupling missed the measured gap by 0.5 eV on average, and was usually too wide."}, "notes": ["The change that spin–orbit coupling makes to the gap is from HSE06 made self-consistent with it.", "In our tests on 16 gaps under 4 eV, HSE06 with the coupling was 0.2 eV narrower than measured on average, and it can be 1 eV narrower in an ionic crystal.", "Coordinates of k are in the reciprocal axes of the conventional cell."], "values": {"band_gap_eV": 1.46, "gap_type": "indirect", "valence_top_at": "zone-boundary point k = (0, 0, 1.5)", "conduction_bottom_at": "zone-boundary point k = (0, 0.5, 1)", "least_direct_gap_eV": 2.51, "least_direct_gap_at": "zone-boundary point k = (0, 0, 1.5)", "band_gap_with_spin_orbit_eV": 1.28, "least_direct_gap_with_spin_orbit_eV": 2.35}, "structure": {"cell": {"a": 4.051, "c": 23.132}, "sites": [["Tl", "3a", 0, 0, 0], ["Lu", "3b", 0, 0, 0.5], ["Se", "6c", 0, 0, 0.234]], "relaxed_in": "r²SCAN+rVV10", "starting_structure": "a calculated one from the Materials Project"}, "ground_state": {"method": "r²SCAN+rVV10", "program": "dft", "energy_above_hull_meV_per_atom": 0, "band_gap_eV": 1.2, "band_gap_with_spin_orbit_eV": 1.02, "magnetic_order": "none"}, "run_times": {"this_property": ["HSE06 single point with band energies (4 atoms, 196 k-points, bands at 3 k-points): 18 s on 16 vCPUs (AMD EPYC).", "HSE06 single point (4 atoms, 32 k-points): 8 s on 16 vCPUs (AMD EPYC).", "HSE06+SOC single point (4 atoms, 32 k-points): 18 s on 16 vCPUs (AMD EPYC).", "Together these used 12 vCPU-minutes."]}}